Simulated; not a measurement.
{"formula": "Cu3Si", "space_group": "I4/mmm", "property": "Bader charges", "method": {"name": "r²SCAN, with Bader's analysis of the density", "program": "our DFT code", "known_error": "In our tests on over 100 crystals, our DFT code's and VASP's mean charges of an element differed by 0.01 e in the median, and by about 0.3 e at most, in perchlorates, where our DFT code's match a calculation with all the electrons."}, "notes": ["A Bader charge is not an oxidation state: in a salt it's usually smaller, and in an alloy it also counts how the atoms share the space.", "Our own script averages the atoms' charges, and gives any maximum of the density on a bond between two like atoms of a non-metal or metalloid to those atoms.", "Electrons between the atoms, as in an electride, count as an atom's unless the density has a maximum there."], "caution": "The crystal's structure or ground state is in some doubt; see the notes after the results.", "structure": {"cell": {"a": 3.599, "c": 14.343}, "sites": [["Cu", "4c", 0, 0.5, 0], ["Cu", "4d", 0, 0.5, 0.25], ["Cu", "4e", 0, 0, 0.1235], ["Si", "4e", 0, 0, 0.3733]], "relaxed_in": "r²SCAN", "starting_structure": "a calculated one from the Alexandria database"}, "values": {"mean_charges_e": {"Cu": -0.01, "Si": 0.03}, "mean_basin_volumes_Å3": {"Cu": 11.0, "Si": 13.3}}, "ground_state": {"method": "r²SCAN", "program": "our DFT code", "energy_above_hull_meV_per_atom": 36, "magnetic_order": "none"}, "notes_on_the_results": {"notes": ["The remaining notes are on the crystal's structure and ground state.", "Another structure of this formula, one built by analogy in space group Pmmn, lies 24 meV per atom below the crystal."]}, "run_times": {"this_property": ["Our DFT code, r²SCAN single point with Bader charges (8 atoms, 1,125 k-points): 23 s on 4 vCPUs (AMD EPYC)."]}}